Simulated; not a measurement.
{"subject": "a clean grain boundary", "material": "Rh (fcc)", "boundary": "Σ41 (910)[001] symmetric tilt boundary", "method": "Plane-wave PAW DFT in our DFT code, at 0 K, without vibrations or spin–orbit coupling. The cell is a periodic bicrystal of 132 atoms, with two equivalent boundaries about 14 Å apart. r²SCAN relaxed its atoms (to 0.01 eV/Å, from a shaken start in place of the program's test for saddles) and its third vector, with the other two held at r²SCAN's bulk lattice. The boundary's energy is the bicrystal's excess over the perfect crystal, on the same k-points in the plane. The work of separation is the energy to part one boundary into two faces in the same repeat, so it has no plastic work and no larger reconstruction. The faces are as the cut leaves them, and may keep part of the boundary. r²SCAN relaxed the faces on a coarser mesh, and their energy is on the bicrystal's. The values in PBEsol and RPBE are single points on r²SCAN's structures, scaled evenly to each method's own bulk volume. The bicrystal's mesh has 56 k-points, a Gaussian smearing of 0.15 eV is extrapolated to none, and the smooth cutoff's middle is 450 eV in r²SCAN, 450 eV in PBEsol and 450 eV in RPBE. The search for lower electronic states was on for these energies.", "search": "Potentials only proposed the structures. 932 trials, many with annealing, varied the grains' slide and the boundary's number of atoms, in one coincidence cell alone. Most ran on the learned potential NEP89, and the learned potential PET-MAD ranked the best. The first two searches, which were independent, ended on the same energy. r²SCAN relaxed 4 candidates, and this is the lowest that ended soundly, or the simplest within 0.003 J/m² plus 0.7% of it. The cut is the weakest that the potential found among 90 flat and wavy ones, with the two weakest compared in r²SCAN.", "lab_check": "This sort missed its lab check, of clean boundaries in metals. The median of three of our higher-energy boundaries stood for a polycrystal. The energies were measured hot, and ours are at 0 K. Works of separation are unchecked.", "our_tests": "These are of samples from all our crystals. Of 62 boundaries searched again, about three times as long and from other seeds, 4 fell by 3 to 5% in energy and no other by over 1%. In 30, grains 1.7 times as thick changed the energy by 1.3% on average (at most 6.5%), and the excess volume by 0.03 Å (10% of its mean). Relaxing 13 again, with no symmetry and the program's own tolerances and test for saddles, left 12 within 0.5%, while one grain of the other transformed. On six, VASP's r²SCAN was within 3% of our DFT code's in the work of separation, and in the energy within 4%, or 0.003 J/m² for a twin of 0.02.", "geometry": {"relation": "The upper grain is the lower one turned by 180° about the boundary's normal.", "disorientation_deg": 12.7, "lower_grain's_directions": {"x": "[001]", "y": "[1-90]"}, "r²SCAN_lattice_constants_A": [3.801, 3.801, 3.801], "in_series": ["symmetric tilt about [001], at 12.7° (the tilt angle, which is 0° on (100))"]}, "boundary_energy_J_m2": {"r²SCAN": 1.467, "PBEsol": 1.605, "RPBE": 1.316}, "work_of_separation_J_m2": {"r²SCAN": 4.0, "PBEsol": 4.28, "RPBE": 3.12}, "agreement": "The methods agree on the sign of the boundary's energy, and span 20% of r²SCAN's value. The methods agree on the sign of the work of separation, and span 29% of r²SCAN's value.", "r²SCAN_form": {"about": "A bond joins atoms within 3.24 Å. An atom is disturbed if its nearest shells, of twelve or more atoms, lie, as a root mean square, over a tenth of the shortest bond from their places in either grain. A hole's radius is the distance from its middle to the nearest nucleus. Counts are for one boundary.", "excess_volume_A3_per_A2": 0.24, "repeat_in_coincidence_cells": 1, "repeat's_area_A2": 65.4, "the_boundary's_plane_is": "no mirror or glide plane", "disturbed_atoms_per_nm2": 21.4, "net_bonds_missing_per_nm2": 13.8, "bonds_cut_in_separation_per_nm2": 44.3, "shortest_distances_A": {"bicrystal": {"Rh–Rh": 2.31}, "bulk": {"Rh–Rh": 2.69}}, "roomiest_hole's_radius_A": {"bicrystal": 2.32, "bulk": 1.9}}, "r²SCAN_sites": {"about": "The 12 most disturbed of the boundary's unlike sites, and then the bulk's.", "columns": ["element", "height_over_the_boundary_A", "in_each_repeat", "bonds", "shortest_bond_A", "mean_bond_A", "voronoi_volume_A3", "bader_charge_e"], "rows": [["Rh", 1.05, 1, 9, 2.31, 2.65, 15.0, -0.03], ["Rh", -1.26, 1, 9, 2.31, 2.6, 14.4, -0.01], ["Rh", 1.2, 1, 10, 2.56, 2.67, 15.4, 0.01], ["Rh", -1.42, 1, 10, 2.53, 2.65, 14.9, 0.0], ["Rh", -0.1, 1, 10, 2.53, 2.55, 12.7, -0.03], ["Rh", -0.4, 1, 11, 2.74, 2.87, 17.6, 0.01], ["Rh", 1.55, 1, 11, 2.53, 2.65, 14.0, 0.0], ["Rh", -1.76, 1, 11, 2.54, 2.64, 13.9, 0.0], ["Rh", 2.4, 1, 10, 2.51, 2.69, 15.1, 0.0], ["Rh", -0.08, 1, 12, 2.72, 2.81, 15.7, 0.0], ["Rh", 2.76, 1, 11, 2.57, 2.66, 14.0, -0.01], ["Rh", 1.93, 1, 12, 2.61, 2.79, 15.1, -0.01], ["Rh", "bulk", null, 12, 2.69, 2.69, 13.7, 0.0]]}, "r²SCAN_other_forms": [{"repeat_in_coincidence_cells": 1, "boundary_energy_J_m2": 1.475, "excess_volume_A3_per_A2": 0.27}, {"repeat_in_coincidence_cells": 1, "boundary_energy_J_m2": 1.596, "excess_volume_A3_per_A2": 0.32}], "r²SCAN_structure": {"about": "The relaxed bicrystal, in Cartesian Å. One boundary lies at z = 14.09, and the other at about 0.", "cell": [[3.801, 0.0, 0.0], [0.0, 17.208, 0.0], [0.0, 0.0, 28.182]], "atoms": ["Rh 0.00 3.23 1.05", "Rh 1.90 1.36 1.20", "Rh 0.00 16.65 1.55", "Rh 1.90 14.64 1.76", "Rh 0.00 12.75 1.80", "Rh 1.90 10.87 1.84", "Rh 0.00 8.97 1.89", "Rh 1.90 7.08 1.93", "Rh 0.00 5.35 2.40", "Rh 1.90 3.45 2.76", "Rh 0.00 1.53 3.05", "Rh 1.90 16.82 3.33", "Rh 0.00 14.87 3.53", "Rh 1.90 12.92 3.69", "Rh 0.00 11.03 3.78", "Rh 1.90 9.19 3.89", "Rh 0.00 7.39 4.08", "Rh 1.90 5.56 4.32", "Rh 0.00 3.68 4.61", "Rh 1.90 1.75 4.88", "Rh 0.00 17.01 5.14", "Rh 1.90 15.07 5.35", "Rh 0.00 13.14 5.53", "Rh 1.90 11.25 5.71", "Rh 0.00 9.43 5.90", "Rh 1.90 7.61 6.06", "Rh 0.00 5.76 6.25", "Rh 1.90 3.88 6.49", "Rh 0.00 1.97 6.70", "Rh 1.90 0.02 6.94", "Rh 0.00 15.26 7.19", "Rh 1.90 13.35 7.40", "Rh 0.00 11.48 7.65", "Rh 1.90 9.64 7.87", "Rh 0.00 7.81 8.03", "Rh 1.90 5.98 8.19", "Rh 0.00 4.09 8.37", "Rh 1.90 2.17 8.54", "Rh 0.00 0.23 8.73", "Rh 1.90 15.48 9.01", "Rh 0.00 13.55 9.29", "Rh 1.90 11.68 9.59", "Rh 0.00 9.86 9.85", "Rh 1.90 8.04 10.03", "Rh 0.00 6.19 10.13", "Rh 1.90 4.31 10.22", "Rh 0.00 2.37 10.35", "Rh 1.90 0.42 10.55", "Rh 0.00 15.72 10.81", "Rh 1.90 13.79 11.14", "Rh 0.00 11.89 11.59", "Rh 1.90 10.10 11.93", "Rh 0.00 8.23 12.02", "Rh 1.90 6.34 12.07", "Rh 0.00 4.46 12.11", "Rh 1.90 2.58 12.14", "Rh 0.00 0.60 12.33", "Rh 1.90 15.90 12.67", "Rh 0.00 14.12 12.83", "Rh 1.90 12.24 13.69", "Rh 1.90 0.84 13.99", "Rh 1.90 4.51 14.00", "Rh 0.00 2.63 14.00", "Rh 0.00 6.42 14.00", "Rh 1.90 8.34 14.00", "Rh 0.00 10.29 14.01", "Rh 0.00 13.98 15.14", "Rh 1.90 15.84 15.29", "Rh 0.00 0.56 15.64", "Rh 1.90 2.57 15.85", "Rh 0.00 4.45 15.89", "Rh 1.90 6.34 15.93", "Rh 0.00 8.24 15.98", "Rh 1.90 10.13 16.03", "Rh 0.00 11.86 16.49", "Rh 1.90 13.75 16.85", "Rh 0.00 15.67 17.14", "Rh 1.90 0.39 17.42", "Rh 0.00 2.34 17.63", "Rh 1.90 4.29 17.78", "Rh 0.00 6.17 17.87", "Rh 1.90 8.02 17.98", "Rh 0.00 9.82 18.17", "Rh 1.90 11.65 18.41", "Rh 0.00 13.52 18.70", "Rh 1.90 15.45 18.97", "Rh 0.00 0.20 19.23", "Rh 1.90 2.14 19.44", "Rh 0.00 4.06 19.62", "Rh 1.90 5.96 19.81", "Rh 0.00 7.78 19.99", "Rh 1.90 9.60 20.15", "Rh 0.00 11.45 20.34", "Rh 1.90 13.33 20.58", "Rh 0.00 15.24 20.79", "Rh 1.90 17.19 21.03", "Rh 0.00 1.95 21.28", "Rh 1.90 3.86 21.49", "Rh 0.00 5.72 21.74", "Rh 1.90 7.57 21.96", "Rh 0.00 9.40 22.12", "Rh 1.90 11.23 22.28", "Rh 0.00 13.11 22.46", "Rh 1.90 15.04 22.63", "Rh 0.00 16.98 22.82", "Rh 1.90 1.73 23.10", "Rh 0.00 3.66 23.38", "Rh 1.90 5.53 23.69", "Rh 0.00 7.35 23.94", "Rh 1.90 9.17 24.12", "Rh 0.00 11.02 24.23", "Rh 1.90 12.90 24.31", "Rh 0.00 14.84 24.44", "Rh 1.90 16.78 24.64", "Rh 0.00 1.48 24.90", "Rh 1.90 3.42 25.23", "Rh 0.00 5.32 25.68", "Rh 1.90 7.11 26.02", "Rh 0.00 8.97 26.11", "Rh 1.90 10.86 26.16", "Rh 0.00 12.75 26.20", "Rh 1.90 14.63 26.23", "Rh 0.00 16.61 26.42", "Rh 1.90 1.31 26.76", "Rh 0.00 3.09 26.92", "Rh 1.90 4.97 27.78", "Rh 1.90 16.36 28.08", "Rh 1.90 12.70 28.09", "Rh 0.00 14.58 28.09", "Rh 0.00 10.79 28.09", "Rh 1.90 8.87 28.09", "Rh 0.00 6.92 28.10"]}, "notes_on_the_results": {"doubts": ["In r²SCAN the cleaved cell is spin-polarised."]}, "run_times": ["search for the boundary's low forms, on the learned potential NEP89 (in LAMMPS) and the learned potential PET-MAD, 2 runs: 520 to 589 s each on 16 vCPUs (AMD EPYC).", "r²SCAN relaxation of the bulk, in our DFT code (1 atoms): 15 s on 16 vCPUs (AMD EPYC).", "r²SCAN relaxation of one form of the boundary, with single points of it and of the perfect crystal, in our DFT code, 4 runs (130 to 132 atoms): 482 to 751 s each on 32 vCPUs (AMD EPYC, Intel Xeon).", "r²SCAN single points of the bicrystal and the perfect crystal, in our DFT code, 3 runs (130 to 132 atoms): 1,557 to 3,393 s each on 32 vCPUs (AMD EPYC, Intel Xeon).", "search for the weakest cut, on the learned potential PET-MAD (132 atoms): 94 s on 16 vCPUs (AMD EPYC).", "r²SCAN relaxation and single point of the cleaved cell, in our DFT code, 2 runs (132 atoms): 5,088 to 7,553 s each on 32 vCPUs (AMD EPYC, Intel Xeon).", "PBEsol relaxation of the bulk, in our DFT code (1 atoms): 12 s on 16 vCPUs (AMD EPYC).", "PBEsol single points of the bicrystal and the perfect crystal, in our DFT code (132 atoms): 932 s on 32 vCPUs (AMD EPYC).", "PBEsol single point of the cleaved cell, in our DFT code (132 atoms): 441 s on 32 vCPUs (AMD EPYC).", "RPBE relaxation of the bulk, in our DFT code (1 atoms): 13 s on 16 vCPUs (AMD EPYC).", "RPBE single points of the bicrystal and the perfect crystal, in our DFT code (132 atoms): 975 s on 32 vCPUs (AMD EPYC).", "RPBE single point of the cleaved cell, in our DFT code (132 atoms): 515 s on 32 vCPUs (AMD EPYC)."]}